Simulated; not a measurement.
{"step": "Hf(CH3)(NH2)Cp2* → Hf(NH2)Cp2* + CH3*", "abbreviations": {"Cp": "cyclopentadienyl, C5H5"}, "face": "HfN(100)", "about": "Part of a network of reactions for the thermal atomic layer deposition of HfN on itself. The slab was cut from the crystal at rev-vdW-DF2's lattice (a = 4.529 Å), and is 6.9 Å thick, with its lowest 50% of atoms held and Hf and N outermost. In rev-vdW-DF2 it had the lowest surface energy of 6 endings with the film's own formula, of 6 low-index faces that aren't polar, each in its smallest cell. In rev-vdW-DF2's tests of this slab with Cl, CO and an adatom, a finer k-mesh than the energies' moved an energy of adsorption by up to 0.02 eV (1.1%), a wider cell (where the site was the same) by 0.01 eV (0.6%), and more held layers by 0.07 eV (3.0%), where the percentages are of those energies' mean size. Its low work function can bring the program's warning of density in the vacuum, but 7.5 Å more vacuum moved the energies of NH₃, NH₂ and Br by at most 0.001 eV (0.1% of their binding). Vibrations are taken on a rigid slab, so by the reduced mass the stretch of a bond to one of its N, other than H's, can be a quarter or more too low.", "method": "Plane-wave PAW DFT in our DFT code. rev-vdW-DF2 made the structures and vibrations, from starts that learned potentials proposed, and r²SCAN+rVV10, optB88-vdW and RPBE are single points on those structures. optB88-vdW is close kin to rev-vdW-DF2, so their agreement shows little, and RPBE has no dispersion, so it binds large fragments too weakly. A star marks what is adsorbed. Each fragment is alone in its cell on a clean face, where a film that grows is crowded and rough. Energies are electronic, with no zero-point energy unless they say so. The slab is Hf60N60, with its lowest 60 atoms held, in a cell of 1.54 nm² by 27.5 Å, with a dipole correction. Its k-mesh is 2×2 shifted for structures and 3×3 shifted for energies, which are extrapolated from a Gaussian smearing of 0.2 eV. Each energy had a search for lower electronic states. rev-vdW-DF2's also tested for a magnet, and the other methods have spin only where it found one. Wavenumbers are with the slab held still, so by the reduced mass the stretch of a bond to one of its atoms is too low, by up to about half where that atom is much the lighter. Reactants and products are each at their lowest found, and apart, from runs that aren't among those timed here. Atoms count as bonded within 1.22 times the sum of their covalent radii plus 0.1 Å, and hollows of different stacking aren't told apart.", "search": "The learned potential PET-MAD began 18 scans and 40 guesses with the bonds half made, and refined the lowest, which it also tried at 24 other places. Another learned potential climbed from 32 copies of the lowest tops. DFT tried 5 of the lowest paths, and a lower one may exist. Moves between sites and conformers are taken to be faster than the step. One calculator jumped between all these structures, which is the likely cause of any warning on its trajectory's energy.", "known_errors": ["Against 15 barriers of small molecules on Ru, Rh, Ir and NiAl, derived from measurements (three are those of functionals that match molecular beams, one of them RPBE), the mean absolute error was 0.41 eV (46% of the mean size) in rev-vdW-DF2, 0.50 (55%) in r²SCAN+rVV10, 0.35 (39%) in optB88-vdW and 0.16 (18%) in RPBE. On average rev-vdW-DF2 put the 7 from the gas 0.56 eV (77%) too low, the 5 splittings on the surface 0.29 eV (31%) too low and the 3 recombinations 0.28 eV (22%) too high. In rev-vdW-DF2, 29 differences between them of over 0.2 eV (0.87 on average) were 58% off, and 86% had the right sign. So rev-vdW-DF2 missed our pass mark (0.2 eV and 25%, with differences under 50% off and 85% right in sign). RPBE met it. Trends between faces are barely tested. No measured case had a halogen, a precursor or a large ligand, or was on Mo or a silicide.", "In all 26 whole reactions that were checked against tabulated enthalpies (of metal halides, carbonyls and RuO₄), all four methods put the way from the gaseous precursor to the film too far uphill, by a mean 1.6 to 1.9 eV a molecule (47% to 57% of the mean size). Their spread doesn't show this error, and how it's shared among the steps is unknown.", "A random 162 steps were searched again on PET-MAD alone, about three times as hard and from another seed. In rev-vdW-DF2 its top was over 0.1 eV lower (about 14% of a typical barrier) in 24, and that much higher in 11. Only 10 of the lower ones were converged saddles that lead to the products, and those were at most 0.5 eV lower.", "As a test of the program alone, VASP made r²SCAN+rVV10 single points on the same structures for 1099 steps of smaller fragments without spin. Its barriers differed from our DFT code's by a mean 0.004 eV (0.6% of their mean size), and by at most 0.03."], "outcome": "The top is a saddle that was converged on DFT's forces, with a negative curvature along its mode. DFT relaxations from its two sides gave the structures before and after it. Those could stop at 0.05 eV/Å, so either may be a shelf and no true minimum.", "top_above_the_reactants_eV": {"rev-vdW-DF2": 0.63, "r²SCAN+rVV10": 0.59, "optB88-vdW": 0.59, "RPBE": 0.6, "range": "0.04 eV, 7% of their mean size (0.04 eV without RPBE)"}, "reaction_energy_eV": {"r²SCAN+rVV10": -0.44, "optB88-vdW": -0.33, "RPBE": -0.37, "signs": "agree"}, "rates": {"about": "By transition-state theory, at kT/h over the highest in free energy of the top and the two sides, with no tunnelling, diffusion or count of equivalent paths. Where two fragments meet, a constant is per site, and is to be multiplied by both coverages. The adsorbate's atoms vibrate harmonically on a rigid slab, with imaginary modes and those under 50 cm⁻¹ raised to that, which understates the entropy of what is loosely bound.", "°C": [200, 300, 400], "forward": {"rev-vdW-DF2_zero_point_change_to_the_top_eV": -0.07, "rev-vdW-DF2_prefactor_over_the_top_at_300_°C_per_s": "7.2e+12", "log10_rate_constant_per_s": {"rev-vdW-DF2": [6.8, 7.9, 8.7], "r²SCAN+rVV10": [7.2, 8.3, 9.0], "optB88-vdW": [7.2, 8.2, 9.0], "RPBE": [7.1, 8.2, 8.9], "range": [0.4, 0.4, 0.3], "range_without_RPBE": [0.4, 0.4, 0.3]}}, "backward": {"rev-vdW-DF2_zero_point_change_to_the_top_eV": 0.08, "rev-vdW-DF2_prefactor_over_the_top_at_300_°C_per_s": "6.0e+11", "log10_rate_constant_per_s": {"rev-vdW-DF2": [1.3, 3.1, 4.4], "r²SCAN+rVV10": [0.0, 2.0, 3.4], "optB88-vdW": [1.1, 2.9, 4.2], "RPBE": [0.6, 2.5, 3.9], "range": [1.3, 1.1, 1.0], "range_without_RPBE": [1.3, 1.1, 1.0]}}}, "in_rev-vdW-DF2": {"apart": {"Hf(CH3)(NH2)Cp2*": "Hf to 4 Hf and 1 N; C to 1 Hf (×3); H to 1 Hf; N to 1 Hf", "Hf(NH2)Cp2*": "Hf to 4 Hf and 1 N; C to 1 Hf (×3); N to 1 Hf", "CH3*": "C to 1 Hf"}, "along_the_path": {"before": {"eV_against_the_top_on_the_structures_mesh": -0.61, "parting_Hf1–C2_Å": 2.48, "bonded": "Hf to 4 Hf and 1 N; C to 1 Hf (×3); H to 1 Hf; N to 1 Hf"}, "top": {"eV_against_the_top_on_the_structures_mesh": 0.0, "parting_Hf1–C2_Å": 3.9, "bonded": "Hf to 4 Hf and 1 N; C to 2 Hf; C to 1 Hf (×2); N to 1 Hf"}, "after": {"eV_against_the_top_on_the_structures_mesh": -0.58, "parting_Hf1–C2_Å": 5.32, "bonded": "Hf to 4 Hf and 1 N; C to 1 Hf (×3); C to 2 Hf; H to 1 Hf; N to 1 Hf"}}, "at_the_top": {"bonds_to_the_slab_Å": {"Hf1–N(s)": [2.26], "Hf1–Hf(s)": [3.2, 3.22, 3.24, 3.26], "C2–Hf(s)": [2.44, 2.65], "C10–Hf(s)": [2.58], "C20–Hf(s)": [2.74], "N26–Hf(s)": [2.22]}, "own_bonds_Å": {"Hf1–C8": 2.4, "C6–C8": 1.43, "Hf1–C10": 2.76, "C8–C10": 1.47, "C10–C12": 1.45, "C6–C14": 1.4, "C12–C14": 1.41, "Hf1–C16": 2.57, "Hf1–C18": 2.51, "C16–C18": 1.41, "Hf1–C20": 2.45, "C18–C20": 1.44, "Hf1–C22": 2.48, "C20–C22": 1.44, "Hf1–C24": 2.54, "C16–C24": 1.42, "C22–C24": 1.41, "Hf1–N26": 2.23}, "bader_charge_e": -1.09, "bader_charges_e": {"Hf1": 1.68, "C2": -0.51, "C6": -0.05, "C10": -0.35, "C12": -0.14, "C14": -0.04, "C16": -0.12, "C18": -0.14, "C20": -0.32, "C22": -0.18, "C24": -0.14, "N26": -1.3}, "work_function_eV": {"clean": 2.87, "with_it": 2.89}, "d_band_centre_of_the_bonded_atoms_when_clean_eV": 1.44, "wavenumbers_cm-1": "159i 55 65 67 97 104 113 119 128 137 175 180 185 201 222 242 262 268 286 357 380 401 439 507 572 583 585 587 591 628 667 676 686 697 751 755 787 797 816 821 826 831 871 876 889 953 966 976 995 1037 1039 1050 1057 1087 1102 1131 1217 1226 1275 1320 1323 1342 1360 1385 1399 1412 1419 1422 1490 2728 2909 2941 2949 3036 3037 3053 3100 3116 3118 3119 3133 3145 3313 3413", "structure_Å": "Hf1 0.00 0.00 2.28; C2 -2.93 -2.56 2.07; H3 -3.17 -1.76 2.78; H4 -2.00 -3.06 2.41; H5 -3.67 -3.39 2.24; C6 -2.57 0.27 4.42; H7 -2.42 -0.30 5.33; C8 -1.58 1.05 3.75; H9 -0.77 1.54 4.29; C10 -2.21 1.64 2.57; H11 -1.92 2.65 2.24; C12 -3.60 1.23 2.62; H13 -4.40 1.71 2.06; C14 -3.78 0.37 3.72; H15 -4.71 -0.12 3.99; C16 0.94 -0.64 4.59; H17 0.73 -0.02 5.46; C18 2.01 -0.49 3.69; H19 2.82 0.24 3.77; C20 1.90 -1.49 2.67; H21 2.76 -1.84 2.07; C22 0.73 -2.27 2.97; H23 0.42 -3.17 2.44; C24 0.13 -1.73 4.14; H25 -0.79 -2.07 4.59; N26 1.01 1.99 2.22; H27 0.40 2.76 2.53; H28 1.87 2.07 2.76; Hf(s) -1.98 1.20 0.04; Hf(s) 1.18 1.99 0.01; Hf(s) -1.28 -1.95 0.09; Hf(s) 1.96 -1.16 -0.05; N(s) -0.01 0.03 0.02; Hf(s) -4.21 -2.68 0.01"}}, "notes": ["Whatever has over nine atoms other than H is in a wider cell than the rest. Each energy is taken against its own cell's clean slab."], "run_times": ["a search for a fragment's poses with the learned potential PET-MAD (148 atoms): 2,033 s on 16 vCPUs (Intel Xeon).", "a search for a step's saddles with the learned potential PET-MAD (148 atoms): 2,880 s on 16 vCPUs (AMD EPYC).", "rev-vdW-DF2 search for a saddle and its ends in our DFT code, with the learned potential PET-MAD choosing the steps, 2 runs (148 atoms): 2,102 to 13,187 s each on 16 vCPUs (AMD EPYC).", "rev-vdW-DF2 relaxation of a slab in our DFT code (120 atoms): 125 s on 16 vCPUs (AMD EPYC).", "a run of our DFT code that needed more memory, 2 runs (120 to 148 atoms): 345 to 787 s each on 16 vCPUs (AMD EPYC, Intel Xeon).", "rev-vdW-DF2 single point on a slab in our DFT code, with a search for lower electronic states, 2 runs (120 to 148 atoms): 722 to 1,102 s each on 32 vCPUs (AMD EPYC, Intel Xeon).", "r²SCAN+rVV10 single point on a slab in our DFT code, with a search for lower electronic states, 2 runs (120 to 148 atoms): 994 to 1,198 s each on 16 vCPUs (Intel Xeon).", "optB88-vdW single point on a slab in our DFT code, with a search for lower electronic states, 2 runs (120 to 148 atoms): 291 to 323 s each on 16 vCPUs (AMD EPYC, Intel Xeon).", "RPBE single point on a slab in our DFT code, with a search for lower electronic states, 2 runs (120 to 148 atoms): 226 to 262 s each on 16 vCPUs (AMD EPYC, Intel Xeon).", "rev-vdW-DF2 single point on a slab in our DFT code, with a search for lower electronic states (120 atoms): 122 s on 16 vCPUs (AMD EPYC).", "searches for saddles and their ends with a learned potential, and not DFT (148 atoms): 22 s on one shared H100.", "rev-vdW-DF2 force constants of an adsorbate by finite differences in our DFT code, 5 runs (148 atoms): 1,636 to 6,568 s each on 16 vCPUs (AMD EPYC, Intel Xeon)."]}